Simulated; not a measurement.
{"material": "amorphous Ga₂O₃", "defect": "interstitial H", "method": "These results are calculated by density functional theory, in the hybrid HSE06 unless a key names another functional. The film is modelled by 6 periodic cells, with no surface, which were chosen from 8 for a low energy and a wide gap. First the learned potential PET-MAD-S 1.6 quenched them from the melt at about 50 K/ps, with springs to keep hot anions from pairing. r²SCAN then aged each by keeping whichever of over 100 local disturbances lowered it, and r²SCAN+rVV10 relaxed it to zero stress. Plain r²SCAN then relaxed its atoms once more. Each site is a random hollow of a cell. The film only relaxes about the defect, and isn't melted or annealed with it, so an impurity that was there during growth may be bonded otherwise. The search can move the defect by a bond or more, and to another place at each charge. Our plane-wave PAW DFT code relaxed each charge at fixed volume and spin, first in r²SCAN (500 eV) from distorted starts and from the neighbouring charges' structures, and then in HSE06 (450 eV) from the best of those, at the k-point (¼, ¼, ¼), with Γ too for the band edges. Spin–orbit coupling and zero-point motion are left out. Charged cells have Kumagai and Oba's correction, and vertical levels that of Gake et al., both in our own code, with the film's dielectric constants from perturbation theory in r²SCAN, at Γ in one to three of its cells.", "known_error": "In our tests, mostly on vacancies, H and main-group guests in oxides and nitrides, a site's thermodynamic level in HSE06 moved by 0.05 eV in VASP at the same structures (root mean square), by 0.2 in a cell four times as large, and by 0.2 with 60% more starts, which moved a mean of six sites by 0.1. Most hardly moved, and a few by 1 eV or more. Those starts moved HSE06's vertical levels by 0.4 eV, and formation energies in both HSE06 and r²SCAN by 0.2, apart from two sites in Si₃N₄. Where we compared them, HSE06's gaps of such cells lay from about 1.5 eV under measured ones (SiO₂ and AlN) to about 1 over (Nb₂O₅), so whether a level near an edge is in a real film's gap isn't settled.", "check_against_measurements": "In HSE06, eleven vertical levels in amorphous oxides were 0.9 eV from measured absorption, photoemission and detrapping energies (root mean square), which misses our bar of 0.6, though an absorption also has the attraction that these leave out. The error in a change was 1.2 eV, against 2.1 for predicting none. HSE06's thermodynamic levels in two silicate glasses failed against redox potentials in melts: under 80% of pairs were in order, and changes were worse than predicting none. A melt compensates each charge and these cells don't, and the errors follow the defect's charge, by about 1 eV for each unit.", "definitions": "A level is the Fermi level at which two relaxed charges are equal in energy, whatever barrier lies between them. A vertical level keeps the atoms of its first charge, and has no attraction between electron and hole. Each method's edges are its own highest filled and lowest empty levels of the same cell with nothing added. They can be tail states, and they and the film's own traps can lie on the miscoordinated atoms that a fast quench leaves. U is the level at which a charge gains an electron less that at which it loses one. It is given only at sites where every carrier is on or beside the defect, so its mean needn't be the difference of the mean levels. A carrier counts as spread if under about half of it lies in a sphere of 15 atoms' volume. So small a cell can't hold a shallow, hydrogen-like state. A state with no unpaired electron is spin-restricted. Each method has its own state of each charge, which is the lowest that it found, except that one with a spread carrier has to be 0.7 eV lower to count, and one with a carrier trapped elsewhere 0.5 eV. Charges that weren't tried can be lower, as the film itself can trap further carriers. A bond is any contact within 0.45 Å of the covalent radii's sum that no third atom bridges at over 80°. Formation energies have the Fermi level at the method's own valence edge, and exchange atoms with H₂ molecules. They leave out what the glass itself gained, where undoing the defect shows a gain. An atom's spin or share is that in its Voronoi cell.", "charges_tried": ["+1", "0", "−1"], "site": "2 of 6", "place_angstrom": [8.92, 5.78, 2.75], "the_host_cells_atoms_by_number_of_bonds_in_r2scan": {"Ga": {"4": 19, "5": 19, "6": 4}, "O": {"2": 2, "3": 53, "4": 8}}, "structure_before_relaxing_made_from_the_r2scan_host": {"lattice_angstrom": [[10.772, 0.074, 0.26], [0.074, 10.744, 0.221], [0.26, 0.223, 10.659]], "positions_angstrom": {"Ga1": [8.66, 9.15, 8.93], "Ga2": [5.09, 0.14, 0.2], "Ga3": [2.61, 4.61, 4.23], "Ga4": [6.27, 3.37, 10.54], "Ga5": [1.39, 2.46, 10.1], "Ga6": [2.58, 6.67, 6.36], "Ga7": [7.23, 2.0, 4.93], "Ga8": [5.84, 1.56, 8.2], "Ga9": [10.03, 5.46, 1.34], "Ga10": [8.7, 2.37, 1.81], "Ga11": [0.92, 3.1, 2.36], "Ga12": [4.63, 1.23, 5.63], "Ga13": [4.9, 5.85, 9.79], "Ga14": [5.24, 5.26, 2.27], "Ga15": [0.95, 8.96, 5.02], "Ga16": [7.4, 4.46, 7.57], "Ga17": [3.65, 9.39, 5.98], "Ga18": [5.76, 6.94, 7.0], "Ga19": [5.61, 9.08, 8.8], "Ga20": [10.11, 10.98, 7.26], "Ga21": [9.74, 5.95, 9.29], "Ga22": [10.93, 10.79, 10.36], "Ga23": [0.41, 8.39, 1.91], "Ga24": [4.31, 2.28, 2.69], "Ga25": [1.49, 1.57, 4.85], "Ga26": [3.27, 7.55, 3.47], "Ga27": [2.95, 7.79, 0.25], "Ga28": [2.09, 5.26, 9.38], "Ga29": [6.81, 7.63, 3.38], "Ga30": [5.12, 10.07, 3.13], "Ga31": [4.14, 4.08, 7.22], "Ga32": [7.16, 9.95, 5.97], "Ga33": [2.99, 10.2, 9.19], "Ga34": [10.86, 6.23, 4.3], "Ga35": [8.72, 1.88, 9.46], "Ga36": [8.7, 7.21, 5.88], "Ga37": [10.79, 3.38, 7.6], "Ga38": [7.86, 4.56, 4.27], "Ga39": [0.92, 8.17, 8.23], "Ga40": [8.25, 9.91, 1.34], "Ga41": [9.87, 0.3, 3.76], "Ga42": [7.17, 7.0, 0.48], "O43": [4.91, 7.31, 8.68], "O44": [9.12, 5.75, 4.71], "O45": [6.49, 4.9, 9.56], "O46": [9.9, 7.72, 8.8], "O47": [0.0, 9.32, 3.41], "O48": [5.4, 2.18, 4.23], "O49": [10.19, 9.26, 0.9], "O50": [7.25, 8.33, 9.73], "O51": [1.88, 8.6, 6.65], "O52": [7.67, 6.41, 7.15], "O53": [7.63, 8.35, 4.84], "O54": [10.49, 6.78, 2.52], "O55": [9.76, 1.83, 7.86], "O56": [1.87, 6.68, 4.57], "O57": [4.22, 7.48, 5.95], "O58": [7.63, 2.39, 0.34], "O59": [6.4, 0.94, 6.41], "O60": [3.78, 5.7, 3.22], "O61": [2.92, 0.62, 5.48], "O62": [0.81, 2.96, 5.79], "O63": [2.79, 2.83, 3.59], "O64": [4.08, 10.0, 7.77], "O65": [4.41, 2.29, 7.21], "O66": [3.24, 6.23, 10.67], "O67": [2.99, 4.82, 6.01], "O68": [8.68, 9.83, 7.24], "O69": [0.93, 4.59, 3.46], "O70": [6.25, 10.74, 9.34], "O71": [5.49, 6.38, 0.83], "O72": [2.75, 9.14, 4.31], "O73": [7.65, 3.6, 5.84], "O74": [6.44, 10.37, 1.71], "O75": [6.34, 8.75, 7.12], "O76": [7.81, 8.09, 1.88], "O77": [0.24, 10.02, 8.37], "O78": [5.3, 10.18, 4.97], "O79": [8.8, 10.69, 10.13], "O80": [8.27, 0.46, 4.75], "O81": [1.9, 0.68, 9.81], "O82": [10.39, 1.86, 10.51], "O83": [0.31, 10.75, 5.48], "O84": [5.05, 8.21, 3.03], "O85": [5.1, 2.04, 10.06], "O86": [1.62, 6.39, 7.92], "O87": [5.66, 5.04, 6.9], "O88": [9.98, 3.72, 1.88], "O89": [4.32, 9.54, 10.5], "O90": [10.46, 7.62, 5.7], "O91": [0.43, 1.56, 3.26], "O92": [6.69, 5.75, 3.37], "O93": [9.4, 4.57, 8.15], "O94": [3.77, 4.57, 8.93], "O95": [4.09, 0.6, 1.95], "O96": [7.28, 2.7, 8.48], "O97": [0.46, 5.71, 10.17], "O98": [2.0, 8.68, 9.66], "O99": [8.96, 0.56, 2.13], "O100": [8.76, 5.98, 10.94], "O101": [7.85, 2.97, 3.35], "O102": [5.19, 3.55, 1.62], "O103": [2.24, 8.05, 1.91], "O104": [1.3, 3.58, 8.66], "O105": [1.89, 3.05, 0.83], "H106": [8.92, 5.78, 2.75]}}, "gap_in_hse06_ev": 3.72, "gap_in_r2scan_ev": 2.51, "levels": [{"charges": "+1/0", "above_valence_edge_in_hse06_ev": null, "below_conduction_edge_in_hse06_ev": null, "notes_on_hse06": ["Here there is no value, as a carrier is spread over the cell at charge 0."]}, {"charges": "0/−1", "above_valence_edge_in_hse06_ev": null, "below_conduction_edge_in_hse06_ev": null, "notes_on_hse06": ["Here there is no value, as a carrier is spread over the cell at charge 0."]}, {"charges": "+1/−1", "above_valence_edge_in_hse06_ev": 3.68, "below_conduction_edge_in_hse06_ev": 0.03, "above_valence_edge_in_r2scan_ev": 2.71}], "vertical_levels": [{"from_charge": "−1", "to_charge": "0", "above_valence_edge_in_hse06_ev": 0.23, "below_conduction_edge_in_hse06_ev": 3.49}], "states_in_hse06": [{"charge": "+1", "unpaired_electrons": 0, "carriers": "on or beside the defect", "lowest_of_the_charges_tried_at_fermi_levels": "below 3.68 eV", "formation_energy_in_hse06_ev": -3.19, "formation_energy_in_r2scan_ev": -2.25, "correction_included_in_hse06_ev": 0.2, "bonds_of_the_added_H": "O at 0.98 Å", "unpaired_electrons_tried_in_either_method": [0], "starts": {"HSE06": 1, "r²SCAN": 21}, "largest_force_ev_per_angstrom": 0.024, "relaxed_positions_of_atoms_that_moved_over_0.15_angstrom": {"Ga4": [6.16, 3.22, 10.74], "Ga16": [7.53, 4.38, 7.36], "O45": [6.45, 4.8, 9.8], "O73": [7.69, 3.55, 5.7], "O87": [5.73, 4.99, 7.04], "H106": [7.0, 4.94, -0.44]}}, {"charge": "0", "unpaired_electrons": 1, "carriers": "some spread over the cell", "bonds_of_the_added_H": "O at 0.98 Å", "atoms_with_most_spin": [{"atom": "Ga29", "spin": 0.03, "from_the_added_atom_angstrom": 4.7, "bonds": "O at 1.81, O at 1.88, O at 1.88, O at 1.89 Å"}], "other_minima": [{"uncorrected_energy_over_this_in_hse06_ev": 1.79, "unpaired_electrons": 1, "carriers": "on or beside the defect"}], "unpaired_electrons_tried_in_either_method": [1], "starts": {"HSE06": 2, "r²SCAN": 17}, "largest_force_ev_per_angstrom": 0.012, "relaxed_positions_of_atoms_that_moved_over_0.15_angstrom": {"Ga4": [6.16, 3.22, 10.74], "Ga16": [7.53, 4.38, 7.36], "O45": [6.44, 4.8, 9.78], "O73": [7.7, 3.55, 5.7], "O100": [8.65, 5.98, 10.83], "H106": [6.99, 4.94, -0.46]}}, {"charge": "−1", "unpaired_electrons": 0, "lowest_of_the_charges_tried_at_fermi_levels": "above 3.68 eV", "formation_energy_in_hse06_ev": 4.17, "formation_energy_in_r2scan_ev": 3.18, "correction_included_in_hse06_ev": 0.17, "bonds_of_the_added_H": "Ga at 1.67, Ga at 1.73 Å", "unpaired_electrons_tried_in_either_method": [0], "starts": {"HSE06": 1, "r²SCAN": 15}, "largest_force_ev_per_angstrom": 0.019, "relaxed_positions_of_atoms_that_moved_over_0.15_angstrom": {"Ga9": [9.83, 5.4, 1.42], "Ga16": [7.51, 4.44, 7.37], "Ga38": [8.0, 4.61, 4.01], "O44": [9.18, 5.72, 4.87], "O45": [6.39, 4.91, 9.73], "O73": [7.69, 3.65, 5.66], "O88": [10.13, 3.55, 1.66], "O92": [6.53, 5.78, 3.57], "O105": [2.0, 2.89, 0.9], "H106": [8.57, 5.23, 2.51]}}]}